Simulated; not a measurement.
{"formula": "Ni6Cu5Ga", "space_group": "Immm", "property": "magnetic ground state among collinear orders", "method": {"name": "r²SCAN", "program": "dft", "known_error": "On metals of V to Ni other than oxides and halides in our tests, it told rightly whether a magnet has a net moment or is an antiferromagnet in 82 of 96, made strong magnets' net moments 14% too large on average, and gave moments to 13 of 22 that have no magnetic order. Its competing phases and elements may have used any of our builds. Put on one zero, their energies agreed within 0.13 meV per atom in nine of ten, but about one magnetic run in fifty ended in another state."}, "notes": ["The moments are spins alone, and a site's is that within a sphere whose radius is about 0.4 of its atom's shortest bond.", "A label such as Ni1 counts that element's sites, in the structure's order.", "Plain r²SCAN's moments in the antiferromagnetic metals that we tested were about right where the measured ones are large, but 1 to 2 μB too high where those are about 2 μB or less. Plain r²SCAN also gives moments, small or large, to many metals that have no magnetic order."], "caution": "Some of these results are doubtful; see the notes after them.", "structure": {"cell": {"a": 3.597, "b": 6.836, "c": 10.76}, "sites": [["Ni", "4g", 0, 0.2536, 0], ["Ni", "8l", 0, 0.248, 0.3335], ["Cu", "2b", 0, 0.5, 0.5], ["Cu", "4i", 0, 0, 0.1645], ["Cu", "4j", 0.5, 0, 0.328], ["Ga", "2c", 0.5, 0.5, 0]], "relaxed_in": "r²SCAN", "starting_structure": "a calculated one from the Alexandria database"}, "values": {"magnetic_order": "antiferromagnetic", "kind_of_order_is_decided_in_this_method": false, "net_moment_μB_per_formula_unit": 0.0, "site_moments_μB": {"Ni1": [0.15, -0.15], "Ni2": [0.08, -0.08]}, "list_of_orders": [{"order": "the ground state's order (spins opposed in all of the Ni2–Ni2 pairs at 2.54 Å)", "energy_meV_per_magnetic_atom": -0.4}, {"order": "parallel spins", "energy_meV_per_magnetic_atom": 0}, {"order": "no moments", "energy_meV_per_magnetic_atom": 0.4}]}, "ground_state": {"method": "r²SCAN", "program": "dft", "energy_above_hull_meV_per_atom": 61}, "notes_on_the_results": {"notes": ["By their coarse meshes of k-points, the list's energies can be several meV off.", "The magnetic order is undecided, since the lowest states are too close to rank with confidence. The values are for one of them. Spins are opposed in all of the Ni2–Ni2 pairs at 2.54 Å and in none of the Ni1–Ni1 pairs at 3.37 Å. The spins form (001) layers 1.8 Å apart, three up and three down. DFT often gives a metal weak moments that the real one lacks, so this one's may not be real.", "This is the lowest state found from 27 collinear starts. The list's distances and energies, per Ni, are from rougher runs with fewer k-points, on the structure relaxed from parallel spins. With the two compared states relaxed and with the full k-points, this state lies 0.4 meV per Ni below the state without moments."]}}